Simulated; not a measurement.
{"title": "an adsorbed Ni atom taking F from the terrace, and leaving as NiF, on NiAl(110) with 1 F on the cell's terrace", "sort": "a metal adatom's uptake of a ligand, and its desorption", "process": "chemical etching, by neutral molecules or atoms in a vacuum, with no ions, light or solvent", "equation": "*Ni + *F → NiF(g)", "notation": "A star marks an atom or group that is bound to the metal, and (g) one molecule in the gas. The adatom is written with every ligand that touches it, whether or not that also touches the terrace.", "surface": "NiAl(110), with one Ni adatom as *Ni, and 1 further F on the terrace in each cell (1.1 per nm²). A learned potential relaxed 240 arrangements, and DFT 3 of the lowest that have just those ligands on the adatom, a further F near it and a whole terrace. The lowest that kept those ligands and the terrace in DFT is used, and another form may be lower.", "series": [{"series": "A metal's adatom takes a ligand from the terrace and desorbs (the element that it takes: F; the atoms of that element that it already has: 0; its other ligands, which are O atoms: 0; the atoms of that element on the cell's terrace: 1)", "what_changes": "the metal and its face", "here": "Ni on NiAl(110)"}, {"series": "A metal's adatom takes a ligand from the terrace and desorbs (the metal and its face: Ni on NiAl(110); the atoms of that element that it already has: 0; its other ligands, which are O atoms: 0; the atoms of that element on the cell's terrace: 1)", "what_changes": "the element that it takes", "here": "F"}, {"series": "A metal's adatom takes a ligand from the terrace and desorbs (the metal and its face: Ni on NiAl(110); the element that it takes: F; its other ligands, which are O atoms: 0; the atoms of that element on the cell's terrace: 1)", "what_changes": "the atoms of that element that it already has", "here": 0}], "method": {"slab": "The slab was cut from the bulk crystal, with 4 atomic layers. The lowest 2 are held at the bulk's places. For this record DFT relaxed all but the 32 held atoms of the slab's 66 (Al₃₂Ni₃₃F), in a periodic cell of 11.43 by 9.90 Å at 125° (0.92 nm²) that is 20 Å high.", "dft": "Plane-wave PAW DFT, with a cutoff of 570 eV (around which the plane waves fade out), a 3×3 mesh of k-points centred on Γ, Gaussian smearing of 0.2 eV and a dipole correction. Each gas is one molecule in a box, at the same cutoff. Structures were converged on r²SCAN+rVV10's own forces, to 0.03 eV/Å unless a doubt says otherwise, by our optimiser, in which a learned potential only chooses the next point. Each energy is then a single point with a search for lower electronic states, magnetic ones included. The values in rev-vdW-DF2 and RPBE are such single points on r²SCAN+rVV10's structures, and not those methods' own minima or saddles. RPBE has no dispersion term, so can put a state that dispersion binds, as it does a large adsorbed molecule, far too high.", "search": "Paths were searched with the potential PET-MAD (PET-MAD-S 1.6, learned from r²SCAN without spin), with D3(BJ) added. From 2 choices of reacting atoms it relaxed 95 poses with the bonds half made, tried to climb from 2 of them to saddles, and drove the bonds from 10 other starts, and found 10 paths, repeats included. The choices were of these sorts: with F pulled along the terrace; with F pulled off the terrace. 3 of the lowest paths were then tried in DFT. The record gives the lowest, preferring those without side reactions. Each saddle has a negative curvature in DFT, and was followed down on both sides. A lower path, or another reaction altogether, may exist. Beside those counts, a second search from 22 new starts, with another learned potential, offered DFT one further path.", "zero_point_terms": "They are harmonic, from the vibrations of 7 atoms at and around the reacting bonds, with all the others held.", "warnings": "The optimiser's points go through the program's interface for dynamics, which can warn of a trajectory's energy whenever the search jumps to an unrelated structure. A real change of electronic state at a given structure shows against its single point, and is then listed as a doubt."}, "known_errors": ["This sort of step hasn't been checked against measurements. In a related check of 14 measured bonds of H, O, Cl and I atoms to metals, r²SCAN+rVV10 overbound by a mean 12% (28% in the four with a halogen), where RPBE erred by 5%.", "In 25 such steps whose site and path were searched again, from other seeds and harder, the barrier moved by a mean 0.09 eV (16%). It fell by 0.1 to 0.2 eV in four, and rose by 0.1 to 0.5 eV in six. ", "Energies are electronic ones, extrapolated to no smearing, with no zero-point, thermal or entropy terms and no spin–orbit coupling. They hold for this slab and coverage, and the slab's size wasn't varied for this case.", "The adatom stands for one that a step edge, an ion or earlier etching has supplied, and the cost of making it isn't included. Real metals often etch through a thicker reacted layer, or as dimers and trimers, which weren't calculated."], "doubts": ["The leaving molecule has an open shell, for which semilocal DFT without spin–orbit coupling is less sure. That bears only on the energies to the gas.", "Some of these results are doubtful; see the notes after them."], "reacting_bonds": {"mechanism_searched": "The adatom binds one more F, which may also stay bound to the terrace. The path ends at the adsorbed NiF, if that has a minimum, and the desorption is then given only as an energy.", "bonds_to_form": ["Ni65–F66"]}, "outcome": "One saddle was found on the path. The step's largest rise is from the path's end to the products apart. At the path's end the new ligand is on 1 terrace atom.", "values": [{"quantity": "barrier", "definition": "The energy of the saddle less that of the surface before the step.", "eV": {"r²SCAN+rVV10": 0.07, "rev-vdW-DF2": 0.16, "RPBE": 0.13}, "agreement": "The slab's 2 methods with dispersion span 0.09 eV.", "zero_point_term_to_add_eV": {"r²SCAN+rVV10": -0.01}}, {"quantity": "reverse barrier", "definition": "The energy of the saddle less that of the path's end.", "eV": {"r²SCAN+rVV10": 0.13, "rev-vdW-DF2": -0.08, "RPBE": -0.08}, "agreement": "The slab's 2 methods with dispersion disagree on the sign, and span 0.21 eV, or 162% of r²SCAN+rVV10's value. RPBE, without dispersion, has the opposite sign to r²SCAN+rVV10.", "zero_point_term_to_add_eV": {"r²SCAN+rVV10": -0.01}}, {"quantity": "largest rise", "definition": "Each method's own largest rise from one state to a later one, between the reactants and the products, among the states that it calculated. In r²SCAN+rVV10 it's from the path's end to the products apart.", "eV": {"r²SCAN+rVV10": 3.9, "rev-vdW-DF2": 4.02, "RPBE": 3.26}, "agreement": "The slab's 2 methods with dispersion span 0.12 eV, or 3% of r²SCAN+rVV10's value.", "zero_point_term_to_add_eV": {"r²SCAN+rVV10": -0.04}}, {"quantity": "reaction energy", "definition": "The energy of the products apart less that of the surface before the step. It's negative where the step releases energy. The surface after was relaxed from this path's end, and may not be in its lowest form.", "eV": {"r²SCAN+rVV10": 3.84, "rev-vdW-DF2": 4.02, "RPBE": 3.26}, "agreement": "The slab's 2 methods with dispersion agree on the sign, and span 0.18 eV, or 5% of r²SCAN+rVV10's value. RPBE, without dispersion, has the same sign as r²SCAN+rVV10.", "zero_point_term_to_add_eV": {"r²SCAN+rVV10": -0.03}}, {"quantity": "reaction energy before anything leaves", "definition": "The energy of the path's end less that of the surface before the step. The path's end may not be the adsorbed product's lowest form.", "eV": {"r²SCAN+rVV10": -0.06, "rev-vdW-DF2": 0.24, "RPBE": 0.21}, "agreement": "The slab's 2 methods with dispersion disagree on the sign, and span 0.30 eV. RPBE, without dispersion, has the opposite sign to r²SCAN+rVV10.", "zero_point_term_to_add_eV": {"r²SCAN+rVV10": 0.01}}, {"quantity": "desorption energy of what leaves", "definition": "The energy of the products apart less that of the path's end. It includes the surface's relaxation afterwards, and no barrier to it was searched for. The path's end may not be the adsorbed product's lowest form.", "eV": {"r²SCAN+rVV10": 3.9, "rev-vdW-DF2": 3.78, "RPBE": 3.05}, "agreement": "The slab's 2 methods with dispersion agree on the sign, and span 0.12 eV, or 3% of r²SCAN+rVV10's value. RPBE, without dispersion, has the same sign as r²SCAN+rVV10.", "zero_point_term_to_add_eV": {"r²SCAN+rVV10": -0.04}}, {"quantity": "reaction energy to the lowest adsorbed product found", "definition": "The energy of the lowest adsorbed product of a separate search, to which no path was calculated, less that of the surface before the step. In it the adatom is on 4 terrace atoms, and has F at 2.00 Å (on 1 terrace atom).", "eV": {"r²SCAN+rVV10": -0.23, "rev-vdW-DF2": -0.09, "RPBE": 0.01}, "agreement": "The slab's 2 methods with dispersion agree on the sign, and span 0.14 eV, or 61% of r²SCAN+rVV10's value."}, {"quantity": "desorption energy from the lowest adsorbed product found", "definition": "The energy of the products apart less that of this adsorbed product. No barrier to it was searched for.", "eV": {"r²SCAN+rVV10": 4.07, "rev-vdW-DF2": 4.11, "RPBE": 3.26}, "agreement": "The slab's 2 methods with dispersion agree on the sign, and span 0.04 eV, or 1% of r²SCAN+rVV10's value. RPBE, without dispersion, has the same sign as r²SCAN+rVV10."}], "rate_constants": {"about": "log₁₀ of rates in s⁻¹ over one saddle at one site, by harmonic transition-state theory. Each takes its method's energies, and r²SCAN+rVV10's quantum vibrations of the atoms that the zero-point terms cover, with those under 50 cm⁻¹ raised to that. The spread is that of the methods with dispersion. It isn't the whole error, since tunnelling, other paths, anharmonic motion and the other atoms' entropy are left out. None is given where a barrier is too low for the theory, or from a molecule that the method binds by under 3kT. They haven't been checked against measurements, and aren't rates of growth or etching.", "tables": [{"of": "From the surface before the step over the saddle. The products lie above this saddle, so the whole step can be far slower.", "rates": [{"celsius": 25, "log10_per_second": {"r²SCAN+rVV10": 11.3, "rev-vdW-DF2": 9.7, "RPBE": 10.1}, "spread_in_decades": 1.6}, {"celsius": 250, "log10_per_second": {"r²SCAN+rVV10": 11.7, "rev-vdW-DF2": 10.8, "RPBE": 11.1}, "spread_in_decades": 0.9}, {"celsius": 600, "log10_per_second": {"r²SCAN+rVV10": 12.0, "rev-vdW-DF2": 11.4, "RPBE": 11.6}, "spread_in_decades": 0.6}]}, {"of": "Backwards from the path's end over the saddle.", "rates": [{"celsius": 25, "log10_per_second": {"r²SCAN+rVV10": 10.7, "rev-vdW-DF2": null, "RPBE": null}}, {"celsius": 250, "log10_per_second": {"r²SCAN+rVV10": 11.6, "rev-vdW-DF2": null, "RPBE": null}}, {"celsius": 600, "log10_per_second": {"r²SCAN+rVV10": 12.1, "rev-vdW-DF2": null, "RPBE": null}}]}]}, "notes": ["In rev-vdW-DF2 the atoms' moments differ much from r²SCAN+rVV10's in the saddle."], "states": {"about": "All of these are r²SCAN+rVV10's, unless a key names another method. An atom's number is its place in the cell, and a bonded neighbour is any atom within about 1.3 times the sum of the covalent radii, which at a saddle can be a mere contact. Energies count from the surface before the step, with any arriving gas far away. An imaginary wavenumber is from DFT's curvature along a direction that the optimiser's model gave, so its size is a lower limit. Atoms' moments are Hirshfeld's. Where a molecule has no bound empty level, its LUMO is a state of its box. A d band's centre is taken from 10 eV below the Fermi level to 5 eV above. The dipole is the whole cell's, and is positive where its positive end is on top.", "in_order": [{"state": "the surface before the step", "is": "a minimum", "energy_eV": 0.0, "lengths_Å": {"Ni65–F66": 3.54}, "bonded_neighbours_Å": {"Ni65": "Ni55 2.28, Ni49 2.29, Al63 2.42, Al62 2.43", "F66": "Al61 1.68"}, "bader_charges_e": {"Ni65": -0.65, "F66": -0.9}, "moments_muB": {"cell": 0.78, "Ni65": 0.42, "F66": 0.0}, "work_function_eV": 5.04, "d_band_centres_from_the_fermi_level_eV": {"Ni65": -1.19}, "dipole_e_Å": -0.01}, {"state": "the path's start", "is": "a minimum", "energy_eV": 0.01, "lengths_Å": {"Ni65–F66": 3.46}}, {"state": "the saddle", "is": "a saddle", "energy_eV": 0.07, "lengths_Å": {"Ni65–F66": 2.57}, "imaginary_wavenumber_per_cm": 85, "bonded_neighbours_Å": {"Ni65": "Ni55 2.23, Ni49 2.44, Al63 2.37, Al62 2.81", "F66": "Al61 1.72"}, "bader_charges_e": {"Ni65": -0.23, "F66": -0.9}, "moments_muB": {"cell": 1.19, "Ni65": 0.85, "F66": 0.0}, "work_function_eV": 4.83, "dipole_e_Å": 0.1}, {"state": "the path's end", "is": "a minimum", "energy_eV": -0.06, "lengths_Å": {"Ni65–F66": 1.98}, "bonded_neighbours_Å": {"Ni65": "F66 1.98, Ni55 2.23, Al63 2.33, Al61 2.78", "F66": "Al61 1.80, Ni65 1.98"}, "bader_charges_e": {"Ni65": -0.07, "F66": -0.86}, "moments_muB": {"cell": 1.18, "Ni65": 0.88, "F66": 0.03}, "work_function_eV": 4.69, "dipole_e_Å": 0.17, "other_bonds_since_the_reactants": "Al61–Ni65 formed, and Ni49–Ni65 and Al62–Ni65 parted"}, {"state": "the surface after the step", "is": "a minimum", "work_function_eV": 4.87, "dipole_e_Å": 0.08}, {"state": "the leaving gas", "is": "a molecule of NiF", "lengths_Å": {"Ni65–F66": 1.72}, "bonded_neighbours_Å": {"Ni65": "F66 1.72", "F66": "Ni65 1.72"}, "bader_charges_e": {"Ni65": 0.65, "F66": -0.65}, "moments_muB": {"molecule": 1.0, "Ni65": 0.9}, "homo_lumo_gap_eV": {"r²SCAN+rVV10": 1.29}}]}, "structures": {"about": "Positions in Å of the reacting groups and the atoms that hold them, with the vacuum along +z. The minima and saddles are r²SCAN+rVV10's. The slab is periodic in its plane, so two bonded atoms may be printed a cell apart.", "the path's start": "Ni49 2.99 4.02 11.96; Ni55 -0.11 4.02 11.90; Al61 -1.44 6.07 12.44; Al62 1.43 2.02 12.14; Al63 1.46 6.07 12.13; Ni65 1.39 4.10 13.61; F66 -1.38 6.11 14.12", "the saddle": "Ni49 2.89 4.03 12.01; Ni55 -0.09 3.95 11.83; Al61 -1.40 6.04 12.49; Al62 1.44 2.02 12.17; Al63 1.47 6.11 12.08; Ni65 1.11 4.38 13.66; F66 -0.96 5.83 14.14", "the path's end": "Ni49 2.78 4.04 12.01; Ni55 -0.01 3.92 11.84; Al61 -1.39 6.03 12.46; Al62 1.44 1.98 12.16; Al63 1.48 6.14 12.07; Ni65 0.70 4.76 13.78; F66 -0.95 5.78 14.19"}, "notes_on_the_results": {"doubts": ["Another form of this site took a further ligand with no barrier as DFT relaxed it, and ended 0.23 eV below the one that is used."]}, "run_times": ["search for an adatom's site with the learned potential PET-MAD and D3(BJ), 2 runs (66 atoms): 614 to 620 s each on 16 vCPUs (AMD EPYC).", "r²SCAN+rVV10 relaxation, with the learned potential PET-MAD choosing the steps, 8 runs (64 to 66 atoms): 68 to 474 s each on 16 vCPUs (AMD EPYC, Intel Xeon).", "r²SCAN+rVV10 single point, with a search for lower electronic states, 11 runs (64 to 66 atoms): 207 to 787 s each on 16 vCPUs (AMD EPYC, Intel Xeon).", "r²SCAN+rVV10 relaxations of a molecule in the DFT code, from several shapes and spins (2 atoms): 612 s on 8 vCPUs (AMD EPYC).", "search for the step's paths with the learned potential PET-MAD and D3(BJ) (66 atoms): 558 s on 16 vCPUs (AMD EPYC).", "starts for a second search with the learned potential PET-MAD and D3(BJ) (66 atoms): 258 s on 8 vCPUs (AMD EPYC).", "searches for saddles and their ends with a learned potential, and not DFT (66 atoms): 5 s on one shared H100.", "single points on a second search's paths with the learned potential PET-MAD and D3(BJ) (66 atoms): 41 s on 4 vCPUs (AMD EPYC).", "r²SCAN+rVV10 search for saddles and their ends in the DFT code, with the learned potential PET-MAD choosing the steps (66 atoms): 1,858 s on 16 vCPUs (AMD EPYC).", "r²SCAN+rVV10 relaxation of a molecule in the DFT code, with the learned potential PET-MAD choosing the steps, 2 runs (2 atoms): 158 to 173 s each on 8 vCPUs (AMD EPYC).", "r²SCAN+rVV10 single point of a molecule in the DFT code, with a search for lower electronic states, 2 runs (2 atoms): 96 to 135 s each on 8 vCPUs (AMD EPYC).", "rev-vdW-DF2 single point of a molecule in the DFT code, with a search for lower electronic states (2 atoms): 45 s on 8 vCPUs (AMD EPYC).", "RPBE single point of a molecule in the DFT code, with a search for lower electronic states (2 atoms): 28 s on 8 vCPUs (AMD EPYC).", "rev-vdW-DF2 single point, with a search for lower electronic states, 2 runs (66 atoms): 106 to 111 s each on 16 vCPUs (AMD EPYC).", "RPBE single point, with a search for lower electronic states, 2 runs (66 atoms): 159 to 160 s each on 16 vCPUs (Intel Xeon).", "rev-vdW-DF2 single points on 3 structures in the DFT code, with a search for lower electronic states (66 atoms): 407 s on 16 vCPUs (AMD EPYC).", "RPBE single points on 3 structures in the DFT code, with a search for lower electronic states (66 atoms): 424 s on 16 vCPUs (AMD EPYC).", "r²SCAN+rVV10 force constants by finite differences in the DFT code, 4 runs (64 to 66 atoms): 333 to 3,520 s each on 16 vCPUs (AMD EPYC, Intel Xeon).", "r²SCAN+rVV10 force constants by finite differences in the DFT code (2 atoms): 147 s on 8 vCPUs (AMD EPYC)."]}